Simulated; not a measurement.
{"material": "amorphous SiO₂/largely crystalline HfO₂ with an oxide layer of 75% Ti and 25% Ta", "family": "dipole layers between amorphous silica and largely crystalline hafnia", "design": {"dopant": "Ti", "codopant": "Ta", "share": 25}, "added_cations_1e14_per_cm2": {"Ta": 1.81, "Ti": 5.44}, "method": "Learned potentials made this structure. NEP89 quenched the two films, and PET-MAD relaxed them, and then, with every mass set to 25 u, melted the middle of the stack at 5000 K, held it at 3200 K for 4.5 ps, cooled it to 1400 K in 9 ps and then to 100 K, and relaxed it. r²SCAN at 500 eV (PAW, Γ point, dipole correction) then relaxed it for up to 12 steps, towards 0.12 eV/Å. Atoms tagged 0 stayed where the potentials put them, and those tagged 2 moved as one body. The undoped stacks' and crystalline oxides' values were calculated beforehand in the DFT code, with the same PAW files. A threshold shift is the vacuum step of a blank, which is the same stack with a layer of HfO₂, less this stack's.", "check_against_measurements": "This method missed its check: for six elements, differences between mean shifts were 0.32 V off, where 0.25 was allowed and predicting no change gives 0.44. That supports a large change's direction, and not its size. The other quantities are unchecked. Measured with Ti alone, in other stacks: about +0.25 V for 1 nm of its oxide (Maeng et al., Applied Physics Letters 96, 082905, 2010).", "limits": "There is no silicon channel, gate metal or fixed charge, and the layer was put at the interface by hand. The potentials have no explicit long-range electrostatics. PET-MAD's energies favour large dipoles more than r²SCAN's do, so it probably exaggerates differences between layers. The slab's free faces can set its gap. The melt's height is fixed by an assumed volume for each oxide, which the added thickness mostly repeats.", "note": "This is one small glass. Its step scatters from glass to glass by 0.6 to 1.2 V, depending on the layer, so only the mean of many is a prediction. A state's shares are as the DFT code divides it among the atoms, and another division would give other shares.", "zero_of_the_shifts": "The blank only adds HfO₂ to HfO₂, which should shift nothing, yet its vacuum step lies 0.26 ± 0.05 V from that of the stack with no layer, for an unknown cause. So the zero of these shifts is unsure by about that much, and those from the blank were mostly more negative than the measured ones.", "threshold_shift_of_all_cells_V": {"mean": -0.002, "standard_error": 0.066, "cells": 128, "mean_from_the_stack_with_no_layer": 0.263}, "r2SCAN": {"vacuum_step_hafnia_less_silica_eV": -0.754, "slab_gap_eV": 2.482, "highest_filled_state_shares": {"Si": 0.0, "O": 0.96, "Hf": 0.04, "Ti": 0.0, "Ta": 0.0}, "lowest_empty_state_shares": {"Si": 0.01, "O": 0.2, "Hf": 0.0, "Ti": 0.78, "Ta": 0.0}, "threshold_shift_V": -0.725, "largest_force_left_eV_per_angstrom": 0.118, "dopants": {"Ta": {"effective_coordination_number": 4.93, "oxygen_bond_angstrom": 1.946, "share_of_its_oxygens_on_Si": 0.2, "share_of_its_oxygens_on_Hf": 0.5}, "Ti": {"effective_coordination_number": 4.29, "oxygen_bond_angstrom": 1.88, "share_of_its_oxygens_on_Si": 0.36, "share_of_its_oxygens_on_Hf": 0.48}}, "Si_O_Si_bridges": 43, "oxygens_on_one_Si": 10, "O_O_bonds": 0}, "structure_from_the_learned_potentials": {"cell_angstrom": [10.5, 10.5, 29.0], "elements": "Si O Si O O O O O O Si O O Si O O O Si O O O Si O O O Si O O O O O Si O Si Si Si Si Si Si O O O O O Si Si O O O Si O O Si O Si Si O O Si O Si O O O O Si O O O O O Si O O Hf O O O O O O O O Hf Hf O Hf O O Hf O O O O O O O O O Hf Hf Hf Hf Hf Hf Hf O Hf O O O O O Hf Hf Hf Hf O O O Hf O O O Hf O O O Hf O O O O O Hf Hf O O O O Hf O Hf O O Ti O Ti Ta O O O O O Ta Ti O O O Ti O O O O Ti O O Ti O O", "tags": "0010100110000100011111110000010100001110001101101101011001100100011011102112212211121121212121122212121112211112112122112222112222121221121212211111111111111111111111111", "positions_angstrom": [[4.132, 8.754, 5.91], [2.688, 8.373, 5.208], [10.109, 10.049, 13.977], [7.721, 10.191, 6.271], [9.061, 5.007, 10.734], [3.812, 10.216, 6.518], [1.936, 1.716, 6.028], [3.747, 3.045, 10.058], [5.672, 9.41, 10.375], [5.612, 3.394, 6.622], [0.353, 2.418, 8.118], [10.269, 0.332, 6.624], [8.254, 7.881, 8.445], [9.536, 2.646, 10.309], [8.756, 3.938, 7.88], [3.432, 5.638, 8.328], [9.342, 2.672, 8.712], [1.929, 7.047, 12.541], [3.982, 8.757, 12.298], [6.105, 1.732, 9.978], [4.555, 8.26, 10.869], [5.889, 4.385, 10.702], [7.715, 3.095, 12.046], [1.358, 6.553, 10.028], [0.407, 1.832, 6.58], [3.043, 1.366, 8.298], [9.001, 9.326, 8.428], [4.945, 4.82, 6.198], [0.233, 7.231, 5.53], [7.993, 7.317, 9.918], [9.237, 6.753, 5.968], [3.476, 8.012, 9.679], [8.638, 3.799, 6.254], [2.546, 6.866, 8.953], [3.883, 5.871, 6.773], [1.753, 7.31, 6.055], [0.914, 7.451, 11.329], [6.975, 2.04, 13.019], [4.054, 0.77, 11.039], [9.83, 2.774, 5.753], [2.514, 5.866, 5.878], [5.71, 3.415, 8.226], [1.105, 9.06, 11.016], [1.144, 0.043, 11.686], [7.04, 8.724, 6.052], [4.034, 0.581, 14.909], [1.611, 1.171, 10.586], [8.46, 1.379, 8.234], [5.362, 3.201, 9.766], [10.258, 0.313, 12.501], [4.424, 7.41, 6.798], [8.554, 6.464, 11.176], [5.634, 8.903, 5.248], [5.845, 5.575, 11.827], [9.178, 3.622, 11.563], [9.16, 6.843, 7.591], [8.917, 5.226, 5.54], [3.035, 1.588, 9.916], [8.554, 9.633, 14.317], [3.354, 1.25, 6.729], [6.888, 8.104, 7.574], [9.861, 7.231, 11.748], [7.098, 3.296, 5.957], [4.581, 2.198, 6.218], [8.854, 0.055, 7.384], [2.295, 0.005, 12.876], [6.503, 0.611, 12.271], [1.863, 7.658, 7.675], [4.98, 5.102, 13.119], [5.202, 6.812, 11.045], [5.692, 0.449, 10.864], [8.114, 7.74, 5.305], [9.086, 1.504, 23.738], [3.883, 1.27, 16.844], [8.003, 4.873, 20.158], [6.278, 1.502, 23.788], [9.087, 5.006, 23.735], [8.153, 8.581, 20.19], [1.348, 3.253, 21.976], [3.843, 8.502, 23.739], [7.531, 9.884, 18.17], [3.106, 5.108, 20.112], [1.01, 2.044, 18.643], [10.382, 10.251, 23.364], [0.043, 0.486, 15.231], [6.5, 5.051, 17.258], [3.838, 1.509, 23.734], [8.304, 5.994, 17.432], [7.715, 1.503, 22.265], [4.845, 1.633, 18.651], [3.879, 6.752, 21.779], [2.431, 1.826, 20.075], [9.093, 8.504, 23.738], [3.552, 8.1, 14.998], [1.569, 5.881, 17.344], [3.835, 5.006, 23.739], [6.276, 5.002, 23.789], [3.872, 3.26, 21.779], [8.288, 6.744, 19.451], [5.132, 6.753, 23.365], [10.176, 5.286, 17.192], [2.466, 5.004, 22.263], [8.729, 3.03, 19.642], [1.485, 7.752, 18.508], [4.426, 7.009, 19.779], [6.598, 3.253, 21.975], [10.384, 6.753, 23.36], [10.224, 6.706, 18.819], [5.437, 2.462, 13.44], [7.561, 1.322, 20.048], [4.334, 3.191, 15.892], [9.124, 3.252, 21.781], [3.323, 4.977, 16.912], [3.808, 3.282, 19.65], [7.714, 5.003, 22.264], [5.865, 10.388, 19.111], [9.126, 10.252, 21.781], [1.028, 5.004, 23.786], [10.079, 3.394, 15.87], [9.168, 10.335, 19.554], [1.027, 1.502, 23.792], [6.284, 8.504, 23.79], [6.601, 10.252, 21.972], [5.127, 3.253, 23.362], [10.408, 5.745, 15.134], [5.28, 8.764, 19.941], [6.602, 6.754, 21.978], [5.134, 10.251, 23.363], [1.351, 10.254, 21.976], [3.877, 10.25, 21.782], [10.175, 1.596, 20.119], [9.127, 6.754, 21.778], [10.352, 3.768, 18.587], [2.47, 8.504, 22.265], [2.464, 1.504, 22.265], [2.598, 3.293, 17.933], [1.983, 0.879, 17.241], [1.354, 6.755, 21.97], [7.34, 6.143, 12.215], [10.378, 3.252, 23.365], [9.789, 1.065, 17.736], [7.719, 8.503, 22.266], [1.034, 8.502, 23.788], [0.35, 9.471, 18.916], [4.112, 3.832, 14.148], [2.949, 2.642, 13.314], [4.604, 8.026, 16.417], [7.78, 9.593, 16.111], [2.633, 8.118, 20.07], [5.03, 5.978, 16.15], [3.644, 7.129, 17.865], [6.293, 6.525, 18.842], [4.707, 9.87, 17.364], [8.256, 2.548, 16.011], [2.513, 8.498, 13.506], [1.646, 8.784, 16.824], [9.409, 8.923, 16.697], [7.215, 4.0, 15.57], [3.836, 1.095, 13.249], [8.085, 1.928, 14.173], [4.879, 4.404, 18.276], [7.208, 0.928, 16.235], [0.711, 8.839, 13.967], [0.424, 10.096, 16.856], [7.715, 3.24, 17.848], [2.442, 4.63, 14.935], [0.536, 4.318, 14.437], [6.403, 8.342, 15.965], [10.232, 3.815, 12.807]]}, "structure_after_r2SCAN": {"cell_angstrom": [10.5, 10.5, 29.0], "elements": "Si O Si O O O O O O Si O O Si O O O Si O O O Si O O O Si O O O O O Si O Si Si Si Si Si Si O O O O O Si Si O O O Si O O Si O Si Si O O Si O Si O O O O Si O O O O O Si O O Hf O O O O O O O O Hf Hf O Hf O O Hf O O O O O O O O O Hf Hf Hf Hf Hf Hf Hf O Hf O O O O O Hf Hf Hf Hf O O O Hf O O O Hf O O O Hf O O O O O Hf Hf O O O O Hf O Hf O O Ti O Ti Ta O O O O O Ta Ti O O O Ti O O O O Ti O O Ti O O", "tags": "0010100110000100011111110000010100001110001101101101011001100100011011102112212211121121212121122212121112211112112122112222112222121221121212211111111111111111111111111", "positions_angstrom": [[4.132, 8.754, 5.91], [2.688, 8.373, 5.208], [9.911, 9.912, 13.757], [7.721, 10.191, 6.271], [9.014, 4.956, 10.707], [3.812, 10.216, 6.518], [1.936, 1.716, 6.028], [3.721, 3.034, 10.074], [5.641, 9.346, 10.294], [5.612, 3.394, 6.622], [0.353, 2.418, 8.118], [10.269, 0.332, 6.624], [8.254, 7.881, 8.445], [9.492, 2.585, 10.3], [8.756, 3.938, 7.88], [3.432, 5.638, 8.328], [9.342, 2.672, 8.712], [1.96, 7.084, 12.38], [3.986, 8.901, 12.305], [6.052, 1.715, 9.917], [4.53, 8.26, 10.913], [5.875, 4.415, 10.627], [7.637, 3.083, 12.029], [1.311, 6.497, 9.95], [0.407, 1.832, 6.58], [3.043, 1.366, 8.298], [9.001, 9.326, 8.428], [4.945, 4.82, 6.198], [0.233, 7.231, 5.53], [7.974, 7.294, 9.906], [9.237, 6.753, 5.968], [3.444, 7.985, 9.732], [8.638, 3.799, 6.254], [2.546, 6.866, 8.953], [3.883, 5.871, 6.773], [1.753, 7.31, 6.055], [0.866, 7.429, 11.217], [6.984, 1.891, 12.915], [4.04, 0.704, 10.955], [9.83, 2.774, 5.753], [2.514, 5.866, 5.878], [5.71, 3.415, 8.226], [0.998, 9.022, 10.826], [1.018, -0.015, 11.535], [7.04, 8.724, 6.052], [3.871, 0.287, 14.764], [1.568, 1.144, 10.511], [8.46, 1.379, 8.234], [5.33, 3.195, 9.752], [10.101, 0.2, 12.303], [4.424, 7.41, 6.798], [8.523, 6.417, 11.154], [5.634, 8.903, 5.248], [5.826, 5.521, 11.834], [9.109, 3.566, 11.529], [9.16, 6.843, 7.591], [8.917, 5.226, 5.54], [3.014, 1.577, 9.905], [8.383, 9.385, 14.036], [3.354, 1.25, 6.729], [6.888, 8.104, 7.574], [9.848, 7.164, 11.71], [7.098, 3.296, 5.957], [4.581, 2.198, 6.218], [8.854, 0.055, 7.384], [2.126, -0.069, 12.75], [6.621, 0.498, 12.078], [1.863, 7.658, 7.675], [5.002, 4.905, 13.08], [5.111, 6.805, 11.2], [5.693, 0.391, 10.759], [8.114, 7.74, 5.305], [8.885, 1.216, 23.475], [3.714, 1.023, 16.666], [7.804, 4.589, 19.898], [6.076, 1.213, 23.525], [8.886, 4.718, 23.472], [7.95, 8.319, 19.924], [1.146, 2.964, 21.713], [3.641, 8.214, 23.476], [7.361, 9.599, 17.891], [2.908, 4.81, 19.828], [0.845, 1.789, 18.384], [10.18, 9.962, 23.101], [-0.228, 0.337, 15.048], [6.391, 4.684, 17.008], [3.636, 1.22, 23.471], [8.145, 5.693, 17.211], [7.513, 1.215, 22.002], [4.672, 1.309, 18.478], [3.677, 6.464, 21.516], [2.238, 1.558, 19.819], [8.892, 8.216, 23.475], [3.433, 7.881, 14.857], [1.432, 5.601, 17.2], [3.633, 4.718, 23.476], [6.075, 4.714, 23.526], [3.671, 2.971, 21.516], [8.089, 6.465, 19.2], [4.93, 6.465, 23.102], [10.034, 5.035, 16.992], [2.265, 4.716, 22.0], [8.575, 2.749, 19.4], [1.314, 7.493, 18.256], [4.267, 6.701, 19.537], [6.396, 2.965, 21.712], [10.183, 6.465, 23.097], [10.04, 6.504, 18.568], [5.423, 2.196, 13.345], [7.39, 1.016, 19.8], [4.328, 2.902, 15.752], [8.922, 2.964, 21.518], [3.204, 4.736, 16.763], [3.661, 2.986, 19.422], [7.513, 4.715, 22.001], [5.711, 10.075, 18.897], [8.925, 9.963, 21.518], [0.826, 4.715, 23.523], [10.101, 3.157, 15.745], [8.966, 10.06, 19.303], [0.826, 1.214, 23.529], [6.082, 8.216, 23.527], [6.399, 9.964, 21.709], [4.925, 2.965, 23.099], [10.348, 5.529, 14.98], [5.093, 8.455, 19.716], [6.401, 6.466, 21.715], [4.933, 9.963, 23.1], [1.149, 9.965, 21.713], [3.676, 9.962, 21.518], [10.01, 1.297, 19.848], [8.926, 6.466, 21.515], [10.208, 3.529, 18.41], [2.268, 8.216, 22.002], [2.262, 1.215, 22.002], [2.502, 2.956, 17.654], [1.797, 0.597, 16.994], [1.152, 6.467, 21.707], [7.32, 6.102, 12.201], [10.176, 2.964, 23.102], [9.508, 0.927, 17.436], [7.518, 8.215, 22.003], [0.833, 8.213, 23.524], [0.176, 9.284, 18.587], [4.12, 3.594, 14.046], [2.96, 2.448, 13.151], [4.517, 7.753, 16.237], [7.615, 9.308, 15.84], [2.441, 7.837, 19.818], [4.902, 5.649, 15.945], [3.491, 6.862, 17.634], [6.124, 6.27, 18.565], [4.569, 9.576, 17.151], [8.286, 2.155, 15.878], [2.411, 8.484, 13.437], [1.455, 8.502, 16.545], [9.254, 8.657, 16.418], [7.268, 3.659, 15.401], [3.77, 0.855, 13.109], [8.153, 1.68, 13.994], [4.774, 4.119, 18.117], [7.064, 0.639, 15.934], [0.586, 8.758, 13.802], [0.263, 9.812, 16.604], [7.547, 2.905, 17.654], [2.404, 4.366, 14.816], [0.507, 4.085, 14.34], [6.278, 8.023, 15.682], [10.22, 3.661, 12.711]]}, "run_times": ["melt and quench of 2 cells with the learned potential PET-MAD, 64 runs (169 atoms): 2,321 to 8,262 s each on 4 vCPUs (AMD EPYC, Intel Xeon).", "r²SCAN relaxation, 128 runs (169 atoms): 108 to 1,834 s each on 16 vCPUs (AMD EPYC, Intel Xeon).", "HSE06 single point, 4 runs (169 atoms): 456 to 996 s each on 16 vCPUs (AMD EPYC, Intel Xeon)."]}